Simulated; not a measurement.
{"formula": "Ac2NpO6", "space_group": "Pnnm", "property": "magnetic ground state among collinear orders", "method": {"name": "r²SCAN+U (U = 1 eV on Np)", "program": "dft", "known_error": "Our tests don't give its error for the magnetic order of a compound of Np or Pu, and it can choose the wrong order, or give one to a crystal that really has none."}, "notes": ["The moments are spins alone, and a site's is that within a sphere whose radius is about 0.4 of its atom's shortest bond.", "A label such as O1 counts that element's sites, in the structure's order.", "The values with spin–orbit coupling rest on a further run, with no atom moved and the spins started along c. All the others leave it out. A small change in an actinide's spin doesn't show that the coupling matters little.", "The moments on neptunium are the spins alone, without the orbital moment, which opposes the spin and is usually as large or larger. The real moments on neptunium, and their order, may be quite different, or they may vanish.", "With spin–orbit coupling a gap in r²SCAN+U is usually too narrow, so it needn't be nearer the real one than the gap without."], "caution": "Some of these results are doubtful; see the notes after them.", "values": {"magnetic_order": "ferromagnetic", "kind_of_order_is_decided_in_this_method": false, "net_moment_μB_per_formula_unit": 1.0, "magnetisation_T": 0.064, "site_moments_μB": {"Np": 1.02, "O1": -0.05, "O2": -0.04}, "with_spin_orbit": {"sizes_of_spin_moments_μB": {"Np": 0.94}, "net_spin_moment_μB_per_formula_unit": 0.95}, "without_it_on_the_same_k_points": {"sizes_of_spin_moments_μB": {"Np": 1.02}, "net_spin_moment_μB_per_formula_unit": 1.0}, "list_of_orders": [{"order": "spins opposed in none of the Np–Np pairs at 6.10 Å, all at 6.19 Å and half at 6.47 Å", "energy_meV_per_magnetic_atom": -0.1}, {"order": "spins opposed in all of the Np–Np pairs at 6.10 Å, all at 6.19 Å and half at 6.47 Å", "energy_meV_per_magnetic_atom": 0.0}, {"order": "parallel spins", "energy_meV_per_magnetic_atom": 0}, {"order": "spins opposed in none of the Np–Np pairs at 6.10 Å, none at 6.19 Å and half at 6.47 Å", "energy_meV_per_magnetic_atom": 0.1}]}, "structure": {"cell": {"a": 6.096, "b": 6.188, "c": 9.599}, "sites": [["Ac", "4e", 0, 0, 0.2841], ["Np", "2c", 0, 0.5, 0], ["O", "4g", 0.2875, 0.3408, 0], ["O", "8h", 0.1461, 0.689, 0.1561]], "relaxed_in": "r²SCAN+U (U = 1 eV on Np)", "starting_structure": "a calculated one from the Alexandria database"}, "ground_state": {"method": "r²SCAN+U", "program": "dft", "energy_above_hull_meV_per_atom": 4}, "notes_on_the_results": {"notes": ["By their coarse meshes of k-points, the list's energies can be several meV off.", "The lowest orders that were compared lie within 1 meV per magnetic atom of each other, so in this method the crystal would order only below about 10 K, if at all, unless other pairs of spins couple more strongly.", "The magnetic order is undecided, since the lowest states are too close to rank with confidence. One of them has opposed spins and no net moment, and the values are for another.", "No state is clearly lower than this one, of those found from seven collinear starts. The list's distances and energies, per Np, are from rougher runs with fewer k-points, on the structure relaxed from parallel spins. With the full k-points, and relaxed only where that promised a gain, the best other state lies 0.1 meV per Np lower. That is so slight that parallel spins are shown by convention. The list leaves out further states, from +0.1 up.", "The electrons with a U may settle in several states, and this is the lowest that a search found in this cell."]}}